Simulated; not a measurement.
{"formula": "CsSnI3", "space_group": "Pnma", "property": "an insulator's quasiparticle gap, as photoemission measures it", "method": {"name": "G₀W₀, starting from the crystal as relaxed in r²SCAN+rVV10", "program": "dft", "settings": {"start": "PBE"}, "as_run": ["G₀W₀ from PBE, by the DFT code, on the structure that r²SCAN+rVV10 relaxed in the DFT code, with the screening's full dependence on frequency and without spin–orbit coupling or phonons."], "by_quantity": ["band gap, least direct gap: G₀W₀ from PBE"], "in_general": "One step of many-body perturbation theory corrects a starting functional's band edges for screened exchange and correlation. Excitons, phonons and spin–orbit coupling, which usually lower absorption edges, are left out. Started from r²SCAN it averaged 0.1 eV above 24 simple solids' measured gaps, and started from HSE06 0.3, scattering by 0.2. From r²SCAN, shallow filled d levels left gaps too narrow, by 1.4 eV in CuCl and 0.5 in ZnO, probably partly because our basis is incomplete. The DFT code calculates the quasiparticle levels. Our own scripts extrapolate them in plane waves and k-points, interpolate the corrections onto the crystal's denser bands, and for heavy atoms may estimate spin–orbit coupling from its effect in r²SCAN.", "caveats": ["One step of GW depends on its start. From PBE it usually leaves gaps too narrow, most with shallow filled d levels, or where it more than doubles PBE's gap.", "Two forms have this group. This is the black perovskite, and the yellow form is calculated apart."]}, "notes": ["G₀W₀ from PBE, by the DFT code, on the structure that r²SCAN+rVV10 relaxed in the DFT code, with the screening's full dependence on frequency and without spin–orbit coupling or phonons."], "values": {"band_gap_by_G₀W₀_from_PBE_in_eV": 1.41, "least_direct_gap_by_G₀W₀_from_PBE_in_eV": 1.41, "excess_of_the_least_direct_gap_over_the_band_gap_by_G₀W₀_from_PBE_in_eV": 0}, "structure": {"cell": {"a": 8.816, "b": 12.326, "c": 8.381}, "sites": [["Cs", "4c", 0.07, 0.25, 0.526], ["Sn", "4a", 0, 0, 0], ["I", "4c", 0.0018, 0.25, 0.0623], ["I", "8d", 0.1992, 0.5311, 0.3055]], "relaxed_in": "r²SCAN+rVV10", "starting_structure": "a calculated one from the Materials Project"}, "notes_on_the_results": {"notes": ["Band gap by G₀W₀: 1.41 eV, direct, at Γ.", "In PBE, G₀W₀'s two edge states lie 0.69 eV apart. With bare exact exchange in place of PBE's exchange and correlation they would lie 4.6 eV apart, so screening takes back 3.2 eV. The quasiparticles' weights Z are 0.74 at the top and 0.74 at the bottom.", "Convergence: 16 k-points, with the screening and the empty bands cut off at 100 eV, give an unconverged 1.19 eV. Extrapolating the mesh, from 8 and 16 points, changes that by +0.05 eV. Extrapolating the basis, by runs with harder PAW files and cutoffs of up to 260 eV on a coarser mesh, and by a remainder that is fitted to higher cutoffs in small cells, changes it by +0.17 eV. The numerical error is about ±0.07 eV, mostly from the basis.", "Spin–orbit coupling narrows r²SCAN's gap by 0.32 eV."], "on_the_method": {"caveats": ["The numerical error is about ±0.07 eV, mostly from the basis."], "uncertainty_of_the_calculation": {"band gap": "0.07 eV"}}}, "run_times": {"this_calculation": ["G₀W₀@PBE quasiparticle energies with their ground state, 4 runs (20 atoms): from 69 s (1 k-point, 2,216 bands, 100 eV screening cutoff) to 36 min (1 k-point, 4,547 bands, 165 eV screening cutoff) on 16 vCPUs (AMD EPYC), summing to 50 min.", "G₀W₀@PBE quasiparticle energies with their ground state, 3 runs (20 atoms): from 20 min (8 k-points, 2,216 bands, 100 eV screening cutoff) to 40 min (16 k-points, 2,216 bands, 100 eV screening cutoff) on 60 vCPUs (AMD EPYC), summing to 88 min.", "r²SCAN+rVV10 single point with band energies, 2 runs (20 atoms, 24 k-points, bands at 1 k-point): 22 to 44 s each on 4 vCPUs (Intel Xeon).", "r²SCAN single point (20 atoms, 18 k-points): 28 s on 4 vCPUs (Intel Xeon).", "r²SCAN single point (20 atoms, 54 k-points): 12 s on 16 vCPUs (AMD EPYC).", "r²SCAN single point with band energies, 5 runs (20 atoms, 24 k-points): from 10 s (bands at 10 k-points) to 22 s (bands at 52 k-points) on 16 vCPUs, summing to 65 s.", "r²SCAN+SOC single point with band energies (20 atoms, 24 k-points, with a search for the band edges over many further k-points): 43 s on 16 vCPUs (AMD EPYC).", "Together these used 102 vCPU-hours."]}}